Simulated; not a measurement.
{"formula": "Ta6MoFe5", "space_group": "Cmmm", "property": "orbital make-up of the electronic states", "method": {"name": "r²SCAN, with Löwdin's projections of the states", "program": "our DFT code", "known_error": "In our tests on 61 crystals, our DFT code and VASP agreed within 0.05 eV on a centre and 1 point on a share nine times in ten, but another choice of orbitals often changes a share by 10 to 60% of itself, and typically moves a centre by 0.1 eV, or by 0.3 for an early metal's d and 0.7 for a metal's p."}, "notes": ["Our DFT code projects the states on free atoms' orbitals, made orthogonal by Löwdin's method, and our own script averages over energy, so counts and shares are approximate.", "A shell's centre is the mean energy of the middle 80% of its filled states, over all its element's atoms, and its marks are the means around their 10% and 90% points. Its count includes its share of the bonds, so a formally empty shell has one too.", "Energies are from the Fermi level, and states are counted down to −12 eV, or −17 for Ta 5d and Mo 4d. A shell may have gaps between its marks, so its centre is a mean and needn't be a level. Weight in a distant band can pull a mark far out, and the centre too.", "Densities of states are of both spins, and are converged to about 5%, except beside narrow peaks and in dips. Those at the Fermi level are averaged over about 0.1 eV, so beside a steep edge they take in its tail.", "The rest of the states lies in shells that aren't named, such as most elements' outer s, or in no orbital, as between the atoms. Most metals' empty p shells aren't projected on, so their neighbours' counts and shares take in part of that weight.", "These states are calculated without spin–orbit coupling, which would split Ta 5d.", "The remaining notes are on the crystal's structure and ground state.", "r²SCAN puts the magnetic metals Cr, Fe and Co too low in energy beside many of their compounds, so one that has been made can seem unstable, most of all where that element is among its competing phases.", "r²SCAN can give a metal moments that are too large, or that the real one lacks, and can choose the wrong order."], "caution": "The crystal's structure or ground state is in some doubt; see the notes after the results.", "values": {"filled_shells": {"Ta 5d": {"electrons_per_atom": 4.0, "centre_eV": -2.73, "lower_mark_eV": -4.7, "upper_mark_eV": -0.9}, "Mo 4d": {"electrons_per_atom": 5.5, "centre_eV": -2.52, "lower_mark_eV": -4.6, "upper_mark_eV": -0.8}, "Fe 3d": {"electrons_per_atom": 6.8, "centre_eV": -2.17, "lower_mark_eV": -3.9, "upper_mark_eV": -0.8}}, "states_at_the_fermi_level_per_eV_per_atom": 0.68, "mean_states_per_eV_per_atom_in_ranges_from_the_fermi_level": {"−1.5 to 0 eV": 1.0, "−0.3 to 0 eV": 0.67, "0 to 0.3 eV": 0.76, "0 to 1.5 eV": 0.68}, "shares_at_the_fermi_level_percent": {"Ta 5d": 45, "Fe 3d": 36, "Mo 4d": 3, "the rest": 15}, "states_at_the_fermi_level_per_eV_per_atom_of_its_element": {"Ta 5d": 0.61, "Mo 4d": 0.28, "Fe 3d": 0.59}}, "structure": {"cell": {"a": 4.392, "b": 13.154, "c": 6.121}, "sites": [["Ta", "4k", 0, 0, 0.255], ["Ta", "8n", 0, 0.3318, 0.2522], ["Mo", "2b", 0.5, 0, 0], ["Fe", "2c", 0.5, 0, 0.5], ["Fe", "4i", 0, 0.1685, 0], ["Fe", "4j", 0, 0.1676, 0.5]], "relaxed_in": "r²SCAN", "starting_structure": "a calculated one from the Alexandria database"}, "ground_state": {"method": "r²SCAN", "program": "our DFT code", "energy_above_hull_meV_per_atom": 61, "magnetic_order": "ferrimagnetic", "kind_of_order_is_decided_in_this_method": false}, "notes_on_the_results": {"notes": ["Within 1.5 eV of the Fermi level the density of states, per eV and atom and averaged over about 0.1 eV, is highest (1.84) at the lower end of that range. Within 1.5 eV of the Fermi level it is lowest (0.51) at +0.85 eV.", "The remaining notes are on the crystal's structure and ground state.", "The magnetic order is undecided, since the lowest states are too close to rank with confidence."]}, "run_times": {"this_property": ["Our DFT code, r²SCAN single point with density of states (12 atoms, 486 k-points, 2,816-point k-mesh for the density of states, spin-polarised): 3.2 min on 16 vCPUs (Intel Xeon)."]}}